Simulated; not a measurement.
{"formula": "Mg2TaN3", "space_group": "Cmc2_1", "property": "effective masses", "method": {"name": "r²SCAN without spin–orbit coupling or phonons, as the bare bands' conductivity masses, averaged over each edge's carriers at 300 K", "program": "The DFT code and BoltzTraP2 26.3.1", "known_error": "In our tests against HSE06 with spin–orbit coupling, r²SCAN's mean masses were 8% off for the electrons of 12 semiconductors and 13% off for the holes of nine, which were mostly too light."}, "notes": ["A carrier's mass is the harmonic mean over directions.", "The distance to the next band is the least at one k-point, among the states within 0.1 eV of the edge.", "Spin–orbit coupling on its heavy atoms can change the masses markedly.", "Coordinates of k are in the reciprocal axes of the conventional cell.", "The remaining notes are on the crystal's structure and ground state.", "The gap in r²SCAN is typically 20 to 30% too narrow, by our tests."], "values": {"electron_mass_mₑ": 0.98, "electron_masses_by_direction_mₑ": {"along c": 0.45, "along b": 2.1, "along a": 3.0}, "electron_density_of_states_mass_mₑ": 1.3, "effective_density_of_conduction_states_at_300_K_per_cm3": 3.6e+19, "conduction_bottom_at": "zone-boundary point k = (1, 0, 0)", "distance_to_the_next_conduction_band_eV": 0.64, "hole_mass_mₑ": 1.8, "hole_masses_by_direction_mₑ": {"along c": 0.86, "along b": 3.1, "along a": 5.5}, "hole_density_of_states_mass_mₑ": 5.5, "effective_density_of_valence_states_at_300_K_per_cm3": 3.2e+20, "valence_top_at": "zone-boundary point k = (0, 0, 0.5)", "distance_to_the_next_valence_band_eV": 0.0}, "structure": {"cell": {"a": 10.123, "b": 5.94, "c": 5.259}, "sites": [["Mg", "8b", 0.1696, 0.1612, 0], ["Ta", "4a", 0, 0.3321, 0.4995], ["N", "4a", 0, 0.3498, 0.876], ["N", "8b", 0.1557, 0.176, 0.3994]], "relaxed_in": "r²SCAN", "starting_structure": "a calculated one from the Materials Project"}, "ground_state": {"method": "r²SCAN", "program": "dft", "energy_above_hull_meV_per_atom": 53, "magnetic_order": "none"}, "notes_on_the_results": {"notes": ["Two bands meet at the valence top.", "The remaining notes are on the crystal's structure and ground state.", "The crystal lies 53 meV per atom above another structure of this formula, one built by analogy with a form of Mg₂NbN₃, in space group C2/m."]}, "run_times": {"this_property": ["r²SCAN single point with band energies, 2 runs (12 atoms, 72 k-points): 8 s (bands at 1 k-point) and 16 s (bands at 68 k-points) on 4 vCPUs (AMD EPYC).", "r²SCAN single point with band energies, 5 runs (12 atoms, 72 k-points): from 10 s (bands at 141 k-points) to 16 s (bands at 256 k-points) on 16 vCPUs (AMD EPYC), summing to 69 s.", "BoltzTraP2, band interpolation and Boltzmann transport (12 atoms, 6 bands, 715 irreducible k-points): 53 s on 4 vCPUs (AMD EPYC).", "Together these used 24 vCPU-minutes."]}}